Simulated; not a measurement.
{"formula": "Fr4NpO5", "space_group": "I4", "property": "refractive index and optical absorption", "method": {"name": "r²SCAN+rVV10 by independent particles, moved to HSE06's gap, without excitons, local fields, phonons or spin–orbit coupling", "program": "dft", "known_error": "We have no test on magnets, and in our tests on 54 other crystals with direct gaps over 1.2 eV, it missed the refractive index measured below the gap by 3% on average."}, "notes": ["Spin–orbit coupling, which is left out, splits a partly filled f shell, and may change the gap and this spectrum markedly.", "The onsets share the error of HSE06's gap. We have no test on such magnets, and in our tests on four magnetic dioxides of actinides HSE06 missed the measured gap by 0.3 eV on average.", "The remaining notes are on the crystal's structure and ground state.", "Nearly all the compounds of Fr from which the hull is built are copies of like elements' compounds, so a missing competing phase is likelier than usual.", "A partly filled 5f shell has several states in r²SCAN, and a calculation can end in one that is up to 0.1 eV per atom above the lowest, with another gap and another ranking of the magnetic orders.", "The ground state's moments on neptunium are the spins alone, without the orbital moments that spin–orbit coupling brings. The real moments on neptunium, and their order, may be quite different, or they may vanish.", "r²SCAN puts the filled 5f levels of neptunium too high and the empty ones too low, so the real gap may be much wider than r²SCAN's, as it was by 1.5 to 2 eV in our tests of three dioxides.", "With spin–orbit coupling a gap in r²SCAN+rVV10 is usually too narrow, so it needn't be nearer the real one than the gap without.", "r²SCAN+rVV10 can choose the wrong magnetic order, or give one to a crystal that really has none."], "caution": "Some of these results are doubtful; see the notes after them.", "values": {"refractive_index_at_long_wavelengths": 1.86, "electronic_permittivity": 3.48, "refractive_index_at_589_nm": 1.9, "refractive_index_at_589_nm_by_polarisation": {"across c": 1.93, "along c": 1.84}, "birefringence_at_long_wavelengths": 0.082, "birefringence_at_589_nm": 0.086, "abbe_number": 37, "onset_of_direct_absorption_at_1_per_μm_eV": 4.35, "onset_above_band_gap_eV": 0.79, "onset_of_direct_absorption_at_10_per_μm_eV": 4.89, "direct_absorption_at_589_nm_per_μm": 0, "efficiency_of_an_ideal_solar_cell_0.5_μm_thick_by_direct_absorption_percent": 0.0}, "structure": {"cell": {"a": 9.178, "c": 5.875}, "sites": [["Fr", "8c", 0.095, 0.3012, 0], ["Np", "2a", 0, 0, 0.4804], ["O", "2a", 0, 0, 0.1255], ["O", "8c", 0.0759, 0.2035, 0.4978]], "relaxed_in": "r²SCAN+rVV10", "starting_structure": "a guess, made by putting other elements into another crystal's structure, with its cell estimated from like compounds, by learned potentials and a fit to DFT's volumes"}, "ground_state": {"method": "r²SCAN+rVV10", "program": "dft", "energy_above_hull_meV_per_atom": 0, "magnetic_order": "antiferromagnetic", "kind_of_order_is_decided_in_this_method": false}, "notes_on_the_results": {"notes": ["Every transition is moved up by 1.98 eV, which makes the least direct gap 3.59 eV, as in HSE06. The band gap in HSE06 is 3.56 eV, and without phonons nothing is absorbed between the two.", "The transition across r²SCAN+rVV10's least direct gap is forbidden or nearly so: its Kane energy 2|p|²/m is under 0.01 eV. No transition at that point up to 3.0 eV higher has a mean Kane energy of 1 eV.", "Direct absorption that is under 1 per μm, but can still matter in a thick piece, begins at the least direct gap of 3.59 eV.", "Some polarisation reaches 1 per μm at 4.25 eV, but from 4.61 to 4.76 eV none does, and only at 4.82 eV do they all. By axis, it is first reached at 4.26 eV across c and 4.77 eV along c. In between, the strongest absorption falls back to 0.02 per μm, at 4.67 eV.", "Up to 11 eV, the mean ε₂, smoothed by 0.1 eV, has 6 peaks, of which the lowest in energy and the most prominent are 1.3 at 5.0 eV, 1.8 at 5.4 eV, 3.6 at 8.1 eV and 3.8 at 8.8 eV.", "The shift exceeds the gap that it corrects, so the strength of the absorption near the edge is uncertain. Where that absorption is strong, the index is uncertain too, even at long wavelengths. In a magnet one shift for all transitions is crude, and those within an ion's own shell, which colour many such crystals, are missing. With Np, spin–orbit coupling could lower the edge by anything from almost nothing to about 1.2 eV, and no value from this spectrum is corrected for that. If p, d or f levels of Np form a band edge, spin–orbit coupling mixes them, which can brighten a weak or forbidden transition, though not one that parity forbids, and can shrink the spread between polarisations. r²SCAN+rVV10 misplaces the f levels of Np, so the transitions from or to them are unreliable.", "The order of its spins splits polarisations that the given structure makes alike, so the spread of the onsets is unsure, and the birefringence may owe something to that order.", "A weaker band lies below the main absorption, and the onset at 1 per μm may be either's.", "The remaining notes are on the crystal's structure and ground state.", "The magnetic order is undecided, since the lowest states are too close to rank with confidence.", "The gap depends on the order: in r²SCAN+rVV10 and on the same k-points, another state, with a net moment of 1.0 μB per formula unit, has a gap that is 0.14 eV narrower."]}, "run_times": {"this_property": ["HSE06 single point with band energies, 3 runs (20 atoms, 12 k-points, bands at 1 k-point, spin-polarised): 6.1 to 7.8 min each on 32 vCPUs (Intel Xeon), summing to 21 min.", "PBEsol+U single point, 2 runs (20 atoms, 6 k-points, spin-polarised): 35 to 41 s each on 4 vCPUs (Intel Xeon).", "PBEsol+U search for the lowest filling of the orbitals (20 atoms, 6 k-points, spin-polarised, light settings): 31 s on 4 vCPUs (Intel Xeon).", "r²SCAN+rVV10 single point with independent-particle optics, 2 runs (20 atoms, 96 k-points, spin-polarised): 3.4 min (1 k-point for the optics, 59 empty bands) and 63 min (115 empty bands, k·p interpolation between the k-points) on 16 vCPUs (Intel Xeon).", "Together these used 29 vCPU-hours."]}}